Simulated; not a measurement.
{"formula": "Cu3MgFe4O12", "space_group": "Im-3", "property": "relaxed structure and formation energy", "method": {"name": "r²SCAN+U (U = 3 eV on Cu and 2.5 eV on Fe)", "program": "dft", "known_error": "On oxides, oxysalts and halides of mono- and divalent Cu in our tests, each left out of the fit of its elements' energies, it missed measured formation enthalpies by 0.02 eV per atom on average. Its competing phases and elements may have used any of our builds. Put on one zero, their energies agreed within 0.13 meV per atom in nine of ten, but about one magnetic run in fifty ended in another state."}, "notes": ["A learned potential took the relaxation's first steps, and DFT finished it. No distortion of lower symmetry was looked for, except any that an order of spins or orbitals brings, so the crystal may be unstable against one.", "The hull is built from a list of measured and predicted phases of these elements, in the same method. Most of those were relaxed by a learned potential and then loosely by DFT, which in a few left the potential's cell as it was.", "The energies of the metals with a U, and of O₂, F₂ and Cl₂, each have a shift that is fitted to measured formation enthalpies.", "The states at the Fermi level are averaged over about 0.1 eV.", "The formation energy is relative to Cu's fitted energy, hcp Mg, Fe's fitted energy and O₂'s fitted energy.", "Our list of phases has no other structure of this formula, so none was compared.", "The relaxed crystal is itself among the listed phases, one from the Materials Project.", "r²SCAN+U can choose the wrong magnetic order, or give one to a crystal that really has none."], "caution": "Some of these results are doubtful; see the notes after them.", "values": {"formation_energy_eV_per_atom": -1.268, "energy_above_hull_meV_per_atom": 140, "band_gap_eV": 0.0, "states_at_fermi_level_per_eV_per_atom": 0.09, "unenhanced_sommerfeld_coefficient_mJ_per_K2_per_mol_of_atoms": 0.21, "density_g_per_cm3": 5.36, "volume_Å3_per_atom": 9.76, "magnetic_order": "ferrimagnetic", "kind_of_order_is_decided_in_this_method": true, "net_moment_μB_per_formula_unit": 9.0, "dimensions_of_bonding": 3, "is_polar": false, "nearest_neighbours_Å": {"Cu–O": 1.86, "Fe–O": 1.97, "Mg–O": 2.57}, "neighbours": {"Cu": "4 O at 1.86 Å [CuO₄ square, angles 83 to 97°]", "Mg": "12 O at 2.57 Å [MgO₁₂ icosahedron]", "Fe": "6 O at 1.97 Å [FeO₆ octahedron]", "O": "1 Cu at 1.86 Å, 2 Fe at 1.97 Å and 1 Mg at 2.57 Å"}, "shortest_distances_of_other_pairs_Å": {"Cu–Fe": 3.16, "Mg–Fe": 3.16, "Cu–Cu": 3.65, "Cu–Mg": 3.65, "Fe–Fe": 3.65}, "lowest_mixture_of_other_formulas": [{"formula": "MgFe2O4", "space_group": "P4_122", "share_of_atoms": 0.35, "formation_energy_eV_per_atom": -2.111, "structure_is_from": "the Materials Project"}, {"formula": "CuO", "space_group": "C2/c", "share_of_atoms": 0.3, "formation_energy_eV_per_atom": -0.813, "structure_is_from": "the Materials Project"}, {"formula": "Fe2O3", "space_group": "R-3c", "share_of_atoms": 0.25, "formation_energy_eV_per_atom": -1.703, "structure_is_from": "the Materials Project"}, {"formula": "O2", "share_of_atoms": 0.1}], "energy_above_that_mixture_meV_per_atom": 140}, "structure": {"cell": {"a": 7.309}, "sites": [["Cu", "6b", 0, 0.5, 0.5], ["Mg", "2a", 0, 0, 0], ["Fe", "8c", 0.25, 0.25, 0.25], ["O", "24g", 0, 0.168, 0.3096]], "relaxed_in": "r²SCAN+U (U = 3 eV on Cu and 2.5 eV on Fe)", "before_relaxation": {"source": "a calculated one from the Alexandria database", "space_group": "Im-3", "cell": {"a": 7.402}, "sites": [["Cu", "6b", 0, 0.5, 0.5], ["Mg", "2a", 0, 0, 0], ["Fe", "8c", 0.25, 0.25, 0.25], ["O", "24g", 0, 0.167, 0.3103]]}}, "notes_on_the_results": {"notes": ["Through its 4 O, Cu shares edges with 2 Mg, and corners with 8 Fe. Through its 12 O, Mg shares faces with 8 Fe, and edges with 6 Cu. Through its 6 O, Fe shares faces with 2 Mg, and corners with 6 Cu and 6 Fe (Fe–O–Fe 136°).", "In its magnetic order, a distortion strains the crystal by up to 0.4% and shifts atoms by up to 0.03 Å, which is averaged out in the structure that is given. Before that averaging, 3/4 of Fe has 6 O (2 at 1.95, 2 at 1.97 and 2 at 1.98 Å) and 1/4 has 6 O at 1.99 Å.", "Occupations of the d shells' natural orbitals, out of 1 for each spin, with U = 3 eV on Cu and 2.5 eV on Fe: Cu, majority 1.00, 0.99 × 2, 0.98, 0.69 and minority 1.00, 0.99 × 2, 0.98, 0.60; Fe, majority 1.00, 0.99 × 2, 0.97, 0.93 and minority 0.29, 0.27, 0.13, 0.10, 0.09.", "The electrons with a U may settle in several states, and this is the lowest that a search found in this cell.", "It has no gap, as the valence and conduction bands overlap, by at least 0.50 eV.", "The crystal comes out as a metal with its U, which suits insulators: a U favours moments, and an order of charges or orbitals that would open a gap can be missed."]}, "run_times": {"relaxation_and_ground_state": ["The learned potential PET-OMat, first guess at the structure, which DFT may not use (20 atoms): 9 s on 4 vCPUs (AMD EPYC).", "r²SCAN+U single point, 8 runs (20 atoms): from 7 s (3×3×3 k-mesh, spin-polarised, light settings) to 27 s (4×4×4 k-mesh, spin-polarised) on 4 vCPUs, summing to 2.2 min.", "r²SCAN+U single point, 16 runs (spin-polarised): from 12 s (40 atoms, 108 k-points, light settings) to 54 s (20 atoms, 6×6×6 k-mesh, light settings) on 16 vCPUs, summing to 6.7 min.", "r²SCAN+U search for the lowest filling of the orbitals, 2 runs (20 atoms, 3×3×3 k-mesh, spin-polarised, light settings): 13 to 39 s each on 4 vCPUs.", "r²SCAN+U relaxation, 3 runs (20 atoms, 6×6×6 k-mesh, spin-polarised, 5 steps): 13 to 32 s each on 16 vCPUs (AMD EPYC), summing to 65 s.", "r²SCAN+U single point with band energies, 5 runs (20 atoms, 8×8×8 k-mesh, spin-polarised): from 28 s (bands at 29 k-points) to 42 s (bands at 250 k-points) on 16 vCPUs, summing to 2.7 min.", "Together these used 3.0 vCPU-hours."]}}